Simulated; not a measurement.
{"formula": "Gd2O3", "space_group": "P-3m1", "property": "phonon spectrum", "method": {"name": "harmonic phonons by finite displacements in r²SCAN", "program": "The DFT code for the forces and phonopy 4.13 for the interpolation, with our own scripts for the force constants and sums", "known_error": "In our tests of r²SCAN on magnetic insulators, mostly with a U, the highest optical frequency at Γ, without any longitudinal shift, was typically 1% from the measured one and at worst 35% (17 crystals), and the entropy, which lacks the spins' part, up to 22% too low (4)."}, "notes": ["The force constants are from frozen waves at 14 distinct wavevectors, on a superlattice that is at least 13 Å across.", "Its magnetic state has less symmetry than its space group, as has any distortion that comes with it, which can split modes, and where it makes two kinds of one named point, the softer is listed.", "The LO–TO splitting is from Born charges and ε∞ found by perturbation theory with PBEsol, on the crystal as relaxed in PBEsol, so the longitudinal modes and the highest frequency are less sure than the rest.", "The optical frequencies at Γ are without the shift of the longitudinal modes.", "The sums over the modes are given whether or not the crystal survives to each temperature, and leave out anharmonicity, thermal expansion and the spins' part.", "An instability between the calculated wavevectors could be missed, as could a weak one to a uniform strain.", "The Debye temperature is that of a Debye spectrum with the same mean frequency, and can lie far from the usual one, which rests on the sound waves.", "The dispersion's lines are in the reciprocal axes of the conventional cell, and run from Γ up to the wave that doubles the primitive cell. A point with * is interpolated, which is least sure for the lowest branches, and can make a real mode imaginary. At ζ = 0 the longitudinal modes have their shift for that direction. The moments make some equivalent directions unlike. Each line is only one of those, and its indices don't say which.", "The remaining notes are on the crystal's structure and ground state.", "A real form can lie above another if it is made at high pressure or temperature. DFT can also misrank two forms, as r²SCAN puts rutile above anatase, and hcp Co above bcc.", "The gap in r²SCAN is typically 20 to 30% too narrow, by our tests.", "r²SCAN can choose the wrong magnetic order, or give one to a crystal that really has none."], "caution": "The crystal's structure or ground state is in some doubt; see the notes after the results.", "values": {"has_imaginary_modes": false, "highest_frequency_cm-1": 589, "optical_frequencies_at_gamma_cm-1": [104, 104, 189, 208, 208, 225, 429, 429, 451, 473, 473, 475], "highest_longitudinal_frequency_at_gamma_cm-1": 582, "frequencies_at_zone_boundary_cm-1": {"A": [62, 62, 92, 92, 105, 144, 212, 212, 419, 419, 441, 457, 479, 479, 534], "L": [73, 87, 108, 119, 138, 230, 248, 251, 283, 367, 381, 390, 476, 534, 583], "M": [78, 113, 113, 119, 160, 215, 222, 253, 322, 328, 381, 411, 475, 550, 566]}, "dispersion_cm-1": {"(ζ, 0, 0)": {"ζ = 0": [0, 0, 0, 104, 104, 189, 208, 225, 321, 429, 451, 473, 473, 475, 582], "ζ = 1/8*": [31, 36, 69, 104, 117, 184, 216, 236, 312, 410, 423, 446, 473, 521, 583], "ζ = 1/4*": [56, 68, 111, 114, 151, 174, 230, 263, 289, 353, 408, 433, 474, 543, 582], "ζ = 3/8*": [72, 93, 117, 125, 161, 196, 242, 245, 306, 331, 389, 418, 476, 549, 573], "ζ = 1/2": [78, 113, 113, 119, 160, 215, 222, 253, 322, 328, 381, 411, 475, 550, 566]}, "(ζ, ζ, 0)": {"ζ = 0": [0, 0, 0, 104, 104, 189, 208, 225, 321, 429, 451, 473, 473, 475, 582], "ζ = 1/6*": [55, 85, 110, 137, 148, 172, 240, 278, 281, 342, 408, 427, 474, 545, 579], "ζ = 1/4*": [76, 99, 118, 153, 157, 188, 246, 249, 303, 345, 391, 404, 482, 548, 562], "ζ = 1/3*": [82, 108, 108, 162, 162, 186, 242, 243, 310, 374, 377, 382, 489, 551, 552], "ζ = 1/2": [78, 113, 113, 119, 160, 215, 222, 253, 322, 328, 381, 411, 475, 550, 566]}, "(0, 0, ζ)": {"ζ = 0": [0, 0, 0, 104, 104, 189, 208, 209, 429, 429, 436, 451, 473, 473, 520], "ζ = 1/8*": [21, 22, 32, 103, 103, 184, 209, 209, 427, 427, 437, 451, 474, 475, 522], "ζ = 1/4*": [40, 41, 62, 99, 99, 172, 210, 211, 423, 423, 440, 452, 477, 477, 528], "ζ = 3/8*": [55, 56, 90, 95, 95, 155, 211, 212, 420, 420, 441, 455, 479, 479, 532], "ζ = 1/2": [62, 62, 92, 92, 105, 144, 212, 212, 419, 419, 441, 457, 479, 479, 534]}}, "density_of_states": {"bin_width_cm-1": 40, "percent_of_modes": [1, 6, 16, 9, 6, 8, 9, 4, 4, 9, 7, 5, 3, 7, 6]}, "mean_frequency_cm-1": 284, "mean_frequency_by_element_cm-1": {"Gd": 139, "O": 381}, "debye_temperature_of_the_mean_frequency_K": 545, "widest_gap_cm-1": 0, "zero_point_energy_meV_per_atom": 52.9, "vibrational_free_energy_meV_per_atom": {"50 K": 53, "100 K": 50, "200 K": 38, "298 K": 16, "600 K": -87, "1000 K": -282}, "vibrational_entropy_J_per_K_mol_atoms": {"50 K": 2.2, "100 K": 7.2, "200 K": 16.8, "298 K": 24.5, "600 K": 40.2, "1000 K": 52.6}, "isochoric_heat_capacity_J_per_K_mol_atoms": {"50 K": 4.5, "100 K": 10.3, "200 K": 17.4, "298 K": 20.8, "600 K": 23.7, "1000 K": 24.5}, "isochoric_specific_heat_at_298_K_J_per_g_K": 0.286, "mean_on_site_force_constant_N_per_m": {"Gd": 234, "O": 153}, "rms_displacement_along_one_axis_at_298_K_Å": {"Gd": 0.071, "O": 0.089}, "rms_displacement_along_one_axis_at_0_K_Å": {"Gd": 0.031, "O": 0.058}, "rms_displacement_by_axis_at_298_K_Å": {"Gd": {"c": 0.07, "perpendicular to c": 0.072}, "O": {"c": 0.089, "perpendicular to c": 0.089}}}, "measured": ["Measured on Gd2O3 (C2/m): Debye temperature 362 K (polycrystal, from elastic constants, sonic resonance).", "Measured on Gd2O3 (Ia-3): heat capacity 106.7 J/(mol K) (298.15 K, evaluated compilation).", "Measured on Gd2O3 (Ia-3): heat capacity 106.7 J/(mol K) (298.15 K).", "Measured on Gd2O3 (Ia-3): heat capacity 21.12 J/(K·mol of atoms) (298.15 K).", "Measured on Gd2O3 (Ia-3): highest zone-centre phonon 569 cm⁻¹ (powder, Raman).", "Measured on Gd2O3 (phase not stated): standard entropy 36 cal/(mol K) (298.15 K, includes estimated low-temperature extrapolation, cryogenic heat capacity).", "Measured on Gd2O3 (Ia-3): standard entropy 150.6 J/(mol K) (298.15 K, low-temperature calorimetry).", "Measured on Gd2O3 (cubic, Ia-3): standard entropy 36 cal/(mol K) (298 K)."], "structure": {"cell": {"a": 3.726, "c": 5.902}, "sites": [["Gd", "2d", "1/3", "2/3", 0.2481], ["O", "1a", 0, 0, 0], ["O", "2d", "1/3", "2/3", 0.6457]], "relaxed_in": "r²SCAN", "starting_structure": "a calculated one from the Materials Project"}, "ground_state": {"method": "r²SCAN", "program": "dft", "energy_above_hull_meV_per_atom": 30, "magnetic_order": "antiferromagnetic"}, "notes_on_the_results": {"notes": ["The zone's boundary is listed only where a wave doubles the cell. The softest mode there has 93% of its kinetic energy on Gd, and moves the atoms mostly perpendicular to c. Gd moves furthest.", "The spectrum has no gap wider than 6 cm⁻¹.", "The forces are those of its calculated antiferromagnetic order at 0 K.", "The remaining notes are on the crystal's structure and ground state.", "The crystal lies 30 meV per atom above another structure of this formula, a measured one (COD 4004084) in space group Ia-3."]}, "run_times": {"this_property": ["r²SCAN single point, 19 runs (10 atoms, 64 k-points, spin-polarised): 8 to 36 s each on 4 vCPUs (AMD EPYC), summing to 6.8 min.", "r²SCAN single point, 30 runs (20 atoms, 32 k-points, spin-polarised): 8 to 21 s each on 16 vCPUs, summing to 7.0 min.", "r²SCAN single point, 50 runs (40 atoms, 16 k-points, spin-polarised): 21 to 52 s each on 16 vCPUs (AMD EPYC), summing to 32 min.", "PBEsol single point, 2 runs (10 atoms, spin-polarised): 5 s (60 k-points) and 13 s (288 k-points) on 4 vCPUs (Intel Xeon 6975P-C).", "PBEsol relaxation (10 atoms, 60 k-points, spin-polarised, 6 steps): 10 s on 4 vCPUs (Intel Xeon 6975P-C).", "PBEsol single point with band energies, 2 runs (10 atoms, 288 k-points, spin-polarised): 11 s (bands at 13 k-points) and 17 s (bands at 112 k-points) on 4 vCPUs.", "PBEsol DFPT permittivity and Born charges with their ground state (10 atoms, 72 k-points, 288-point k-mesh for the field's response in a reduced basis, 480-point k-mesh for the sum of the electric susceptibility, spin-polarised): 7.2 min on 4 vCPUs (Intel Xeon Platinum 8259CL).", "phonopy, phonon spectrum and thermal properties from given force constants (5 atoms): 3 s on 4 vCPUs (Intel Xeon).", "phonopy, phonon density of states from given force constants (5 atoms): 2 s on 4 vCPUs (Intel Xeon).", "phonopy, phonon dispersion from given force constants (5 atoms): 2 s on 4 vCPUs (Intel Xeon).", "Together these used 11 vCPU-hours."]}}